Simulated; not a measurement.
{"formula": "SrZrTeO6", "space_group": "P312", "property": "spin–orbit splittings at the band edges", "method": {"name": "r²SCAN with spin–orbit coupling", "program": "dft", "known_error": "In our tests on 11 semiconductors with no atom heavier than tellurium, r²SCAN's split-off energies were typically 5% under the measured ones (in Carrier and Wei, arXiv:cond-mat/0403409), while its gaps are usually too narrow, and its spin splittings have had only one test against measurement (Sakano et al., arXiv:1205.3005)."}, "notes": ["The bands, and so the gap, were made self-consistent with spin–orbit coupling, with no atom moved.", "The remaining notes are on the crystal's structure and ground state.", "The gap in r²SCAN is typically 20 to 30% too narrow, by our tests."], "structure": {"cell": {"a": 5.414, "c": 5.272}, "sites": [["Sr", "1a", 0, 0, 0], ["Zr", "1d", "1/3", "2/3", 0.5], ["Te", "1f", "2/3", "1/3", 0.5], ["O", "6l", 0.3885, 0.0238, 0.7062]], "relaxed_in": "r²SCAN", "starting_structure": "a calculated one, made by putting other elements into a structure from the Materials Project or the Crystallography Open Database and relaxing it with the learned potential PET-OMat"}, "values": {"r²SCAN_gap_without_the_coupling_eV": 3.43, "r²SCAN_gap_with_the_coupling_eV": 3.43, "valence_top_at": "M", "conduction_bottom_at": "Γ", "valence_spin_splitting_meV": 0, "valence_spin_splitting_coefficient_α_eV_Å": "under 0.05", "conduction_spin_splitting_meV": 0, "conduction_spin_splitting_coefficient_α_eV_Å": "under 0.05"}, "ground_state": {"method": "r²SCAN", "program": "dft", "energy_above_hull_meV_per_atom": 25, "magnetic_order": "none"}, "notes_on_the_results": {"notes": ["Without the coupling, neither edge is a threefold level that lies clear of the other bands, so no split-off energy is given.", "Spins at the valence edge: the band's two branches lie within 1 meV of each other. Near M they have no splitting that is linear in k, or one with a coefficient under 0.05 eV Å. The fit gives about 0.027, which is too small to be resolved here.", "Spins at the conduction edge: the band's two branches lie within 1 meV of each other. Near Γ they have no splitting that is linear in k, or one with a coefficient under 0.05 eV Å. The fit gives about 0.008, which is too small to be resolved here."]}, "run_times": {"this_property": ["r²SCAN+SOC single point with band energies (9 atoms, 81 k-points, with a search for the band edges over many further k-points): 16 s on 16 vCPUs (AMD EPYC)."]}}